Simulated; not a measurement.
{"formula": "Cs2Tm2HfS6", "space_group": "C2/m", "property": "relaxed structure and formation energy", "method": {"name": "r²SCAN+rVV10", "program": "our DFT code"}, "notes": ["A learned potential took the relaxation's first steps, and DFT finished it. No distortion of lower symmetry was looked for, except any that an order of spins or orbitals brings, so the crystal may be unstable against one.", "The values with spin–orbit coupling rest on a further run, with no atom moved. All the others leave it out.", "The hull is built from a list of measured and predicted phases of these elements, in the same method. Most of those were relaxed by a learned potential and then loosely by DFT, which in a few left the potential's cell as it was.", "A label such as S1 counts that element's sites, in the structure's order.", "The formation energy is relative to bcc Cs, hcp Tm (taken without spin, though weak 5d moments would lower that metal by about 25 meV per atom in r²SCAN with 4f frozen), hcp Hf and orthorhombic S₈.", "Our list of phases has no other structure of this formula, so none was compared.", "Tm is calculated as trivalent, with its 4f electrons held in the core, so their moment and levels are left out. Its PAW file is pslibrary's, regenerated with an added f projector that was set by agreement with VASP.", "Holding 4f in the core leaves false steps in formation energy from one lanthanide to the next. The energy above the hull mostly cancels these steps. A frozen 4f shell overstates the lanthanides' contraction. In our r²SCAN tests against measured cells, insulators' volumes were typically 2% too large with Pr or Nd and 1 to 2% too small with Dy to Tm, against 0.5% too large with Y, La or Lu. Tm's empty 4f level may really lie below the conduction band, and narrow the gap.", "The gap in r²SCAN+rVV10 is usually too narrow, unless a real 4f level lies inside it.", "Its values with spin–orbit coupling are our DFT code's without it, plus the changes that VASP finds in r²SCAN, since our DFT code can't add it with our PAW files that hold 4f electrons in the core."], "values": {"formation_energy_eV_per_atom": -2.109, "energy_above_hull_meV_per_atom": 0, "band_gap_eV": 2.32, "gap_is_direct": false, "least_direct_gap_eV": 2.67, "density_g_per_cm3": 5.13, "volume_Å3_per_atom": 28.65, "magnetic_order_without_4f_moments": "none", "formation_energy_with_spin_orbit_eV_per_atom": -2.102, "band_gap_with_spin_orbit_eV": 2.25, "least_direct_gap_with_spin_orbit_eV": 2.65, "dimensions_of_bonding": 3, "is_polar": false, "nearest_neighbours_Å": {"Hf–S": 2.57, "Tm–S": 2.69, "Cs–S": 3.43}, "neighbours": {"Cs": "6 S (2 at 3.43, 2 at 3.45 and 2 at 3.49 Å)", "Tm": "6 S (2 at 2.69 and 4 at 2.70 Å) [TmS₆ octahedron, angles 83 to 94°]", "Hf": "6 S at 2.57 Å [HfS₆ octahedron]", "S1": "1 Hf at 2.57 Å, 2 Tm at 2.69 Å and 2 Cs at 3.43 Å", "S2": "1 Hf at 2.57 Å, 2 Tm at 2.70 Å and 2 Cs at 3.45 and 3.49 Å"}, "shortest_distances_of_other_pairs_Å": {"Cs–Cs": 3.83, "Tm–Hf": 3.85, "Tm–Tm": 3.85}, "lowest_mixture_of_other_formulas": [{"formula": "Cs3Tm3HfS8", "space_group": "R-3m", "share_of_atoms": 0.909, "formation_energy_eV_per_atom": -2.123, "structure_is_from": "Alexandria"}, {"formula": "HfS2", "space_group": "P-3m1", "share_of_atoms": 0.091, "formation_energy_eV_per_atom": -1.806, "structure_is_from": "the Materials Project"}], "energy_above_that_mixture_meV_per_atom": -15}, "structure": {"cell": {"a": 6.692, "b": 11.55, "c": 8.475, "beta": 105.78}, "sites": [["Cs", "4g", 0, 0.1691, 0], ["Tm", "4h", 0, 0.3332, 0.5], ["Hf", "2c", 0, 0, 0.5], ["S", "4i", 0.2582, 0, 0.3245], ["S", "8j", 0.2208, 0.159, 0.6767]], "relaxed_in": "r²SCAN+rVV10", "before_relaxation": {"source": "a calculated one from the Alexandria database", "space_group": "C2/m", "cell": {"a": 6.764, "b": 11.663, "c": 8.566, "beta": 105.74}, "sites": [["Cs", "4g", 0, 0.1688, 0], ["Tm", "4h", 0, 0.3332, 0.5], ["Hf", "2c", 0, 0, 0.5], ["S", "4i", 0.2575, 0, 0.3261], ["S", "8j", 0.2194, 0.1588, 0.675]]}}, "notes_on_the_results": {"notes": ["Through its 6 S, Tm shares edges with 3 Tm and 3 Hf. Through its 6 S, Hf shares edges with 6 Tm. That count leaves out Cs.", "The relaxed crystal is itself among the listed phases, one from Alexandria.", "No moments survive from a start with parallel spins.", "The band gap is indirect, from Γ to the zone-boundary point k = (0, 1, 0). The least direct gap lies at the zone-boundary point k = (0, 1, 0). Here k is in the reciprocal axes of the conventional cell.", "In VASP's r²SCAN, the gap with spin–orbit coupling is 2.29 eV, against 2.36 eV without it."], "on_the_method": {"known_error": "On compounds with a large volume per atom in our tests, it missed measured formation enthalpies by 0.06 eV per atom and volumes by 1.7% on average. Its competing phases and elements may have used any of our builds. Put on one zero, their energies agreed within 0.13 meV per atom in nine of ten, but about one magnetic run in fifty ended in another state."}}, "run_times": {"relaxation_and_ground_state": ["The learned potential PET-OMat, first guess at the structure, which DFT may not use (11 atoms): 13 s on 4 vCPUs (AMD EPYC).", "Our DFT code, r²SCAN+rVV10 single point (11 atoms, 30 k-points, spin-polarised): 37 s on 4 vCPUs (Intel Xeon).", "Our DFT code, r²SCAN+rVV10 single point (11 atoms, 135 k-points): 11 s on 16 vCPUs (Intel Xeon).", "Our DFT code, r²SCAN+rVV10 relaxation (11 atoms, 30 k-points, 4 steps): 11 s on 16 vCPUs (Intel Xeon).", "Our DFT code, r²SCAN+rVV10 single point with band energies (11 atoms, 30 k-points, bands at 77 k-points): 8 s on 16 vCPUs (AMD EPYC).", "Our DFT code, r²SCAN+rVV10 single point with band energies (11 atoms, 30 k-points, bands at 10 k-points): 28 s on 4 vCPUs (Intel Xeon)."]}}